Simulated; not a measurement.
{"formula": "MgV2O6", "space_group": "C2/m", "property": "surface energy and band edges", "of": {"face": "(0 1 0)", "termination": "MgV2O6, with MgV2O6 at 1.72 Å beneath it as cut"}, "method": {"name": "r²SCAN on a slab, with HSE06 for the band edges that are marked so", "program": "dft", "known_error": "In our tests on ten faces, ionisation energies were on average 0.4 eV off in HSE06 and 0.8 in r²SCAN, and up to 1.1 and 1.7 too low (MgO), and seven faces' affinities 0.3 and 0.4 eV off on average, and up to 0.9 and 1.2; the surface energy is untested."}, "notes": ["The cut breaks 6.8 Mg–O (2.18 Å) and 6.8 V–O (1.83 Å) bonds per nm², for the two new faces together.", "The slab is bare and stoichiometric. A learned potential (PET-OMat) chose its cut and starting positions, from which r²SCAN relaxed it, with its middle held. A reconstruction may have been missed.", "The remaining notes are on the crystal's structure and ground state.", "A real form can lie above another if it is made at high pressure or temperature. DFT can also misrank two forms, as r²SCAN puts rutile above anatase, and hcp Co above bcc.", "In our tests on thirteen oxides of pentavalent V, the gap in r²SCAN was from 13% narrower than the measured one to 30% wider, and more often wider."], "caution": "The crystal's structure or ground state is in some doubt; see the notes after the results.", "structure": {"cell": {"a": 9.326, "b": 3.44, "c": 6.784, "beta": 111.57}, "sites": [["Mg", "2a", 0, 0, 0], ["V", "4i", 0.1952, 0, 0.6596], ["O", "4i", 0.0417, 0, 0.7267], ["O", "4i", 0.3085, 0, 0.4364], ["O", "4i", 0.3489, 0, 0.8854]], "relaxed_in": "r²SCAN", "starting_structure": "a measured one from the Crystallography Open Database", "slab": {"atoms": 99, "thickness_A": 18.9, "surface_cell": {"a": 6.78, "b": 9.33, "gamma": 68.4}}}, "values": {"surface_energy_J_per_m2": 0.91, "ionisation_energy_eV": 7.52, "electron_affinity_eV": 4.52, "ionisation_energy_hse06_eV": 8.25, "electron_affinity_hse06_eV": 4.09, "gap_at_face_eV": 3.0, "tensile_surface_stress_averaged_over_directions_N_per_m": 1.2, "outer_atoms_move_out_from_slab_middle_A": {"Mg": -0.19, "V": -0.16, "O": {"least": -0.31, "greatest": 0.39}}}, "ground_state": {"method": "r²SCAN", "program": "dft", "energy_above_hull_meV_per_atom": 13, "magnetic_order": "none"}, "notes_on_the_results": {"notes": ["The remaining notes are on the crystal's structure and ground state.", "The crystal lies 13 meV per atom above another structure of this formula, one built by analogy with a form of NiV₂O₆, in space group C2/c."]}, "run_times": {"this_property": ["The learned potential PET-OMat, first guess at the structure, which DFT may not use (9 atoms): 10 s on 4 vCPUs (AMD EPYC).", "The learned potential PET-OMat, screening and relaxations of candidate slabs, 3 runs (at most 128 atoms): from 52 s (1 face) to 9.6 min (13 faces) on 16 vCPUs (AMD EPYC), summing to 12 min.", "r²SCAN relaxation in a fixed cell, 6 runs (cell with vacuum): from 27 s (27 atoms, 25 k-points, 6 steps) to 5.6 min (72 atoms, 6 k-points, 10 steps) on 16 vCPUs, summing to 13 min.", "r²SCAN single point, 6 runs (cell with vacuum): from 8 s (27 atoms, 18 k-points) to 45 s (99 atoms, 9 k-points) on 16 vCPUs (AMD EPYC), summing to 2.4 min.", "r²SCAN single point, 6 runs: from 5 s (9 atoms, 144 k-points) to 27 s (27 atoms, 36 k-points, cell with vacuum) on 4 vCPUs (AMD EPYC), summing to 84 s.", "r²SCAN single point with band energies, 3 runs (cell with vacuum): from 20 s (36 atoms, 36 k-points, bands at 47 k-points) to 1.8 min (99 atoms, 9 k-points, bands at 17 k-points) on 16 vCPUs (AMD EPYC), summing to 2.8 min.", "r²SCAN single point with band energies, 2 runs (9 atoms, bands at 1 k-point): 6 s (81 k-points) and 7 s (108 k-points) on 4 vCPUs (AMD EPYC).", "HSE06 single point with band energies (9 atoms, 108 k-points, bands at 6 k-points): 60 s on 16 vCPUs (AMD EPYC).", "HSE06 single point, 3 runs (cell with vacuum): from 58 s (27 atoms, 16 k-points) to 36 min (72 atoms, 4 k-points) on 16 vCPUs, summing to 38 min.", "Together these used 18 vCPU-hours.", "These runs were for 3 cuts of its faces together."]}}